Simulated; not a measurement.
{"series": "Splitting the dimer of MEt, in the gas", "what_changes": "the central atom, M", "about": "These values are gathered from the members' own records, and the series may have further members that aren't given here. A pair of members is compared in the methods that have both. The methods disagree on it if two put it in opposite orders, each by more than any stated margin, and it's otherwise too close to tell if one is within that margin. Signs are counted likewise. A percentage is null where the mean size is within the margin. Agreement between methods doesn't show that they're right.", "quantities": [{"quantity": "the reaction's enthalpy at 298 K, in kJ/mol", "methods_and_checks": ["Single points, in Gaussian bases, on PBE0-D3(BJ) structures, with shared vibrational and spin–orbit terms. CCSD(T) is in a triple-zeta basis, with MP2's correction to quadruple zeta. A member may never have been made. The check that follows covers only the members that are marked as within it. On 20 measured enthalpies of splitting dimers (halides of Li, Na, K, Al, Ga, In, Sn and Fe, and Al2Me6), ωB97M-V is off by a mean of 5 kJ/mol (3.1%), and passes the marks that were set beforehand."], "members": [{"member": "LiEt", "note": "It's within the check. The dimer is bridged by 2 Et.", "ωB97M-V": 186.5, "PBE0-D3(BJ)": 201.6, "r²SCAN-D4": 194.7, "ωB97M(2)": 187.7, "CCSD(T)": 193.2}, {"member": "CuEt", "note": "No ligand's usual donor atom bridges the dimer, which other contacts hold together. ωB97M-V's reaction energy is 39 kJ/mol below CCSD(T)'s 148 (both electronic), so the main value is unsure.", "ωB97M-V": 110.6, "PBE0-D3(BJ)": 108.4, "r²SCAN-D4": 133.1, "ωB97M(2)": 140.0, "CCSD(T)": 149.3}, {"member": "AgEt", "note": "The dimer is bridged by 1 Et.", "ωB97M-V": 74.7, "PBE0-D3(BJ)": 70.0, "r²SCAN-D4": 81.1, "ωB97M(2)": 80.5, "CCSD(T)": 73.2}, {"member": "GaEt", "note": "It's within the check. The dimer is held by a bond between its centres, with no bridge.", "ωB97M-V": 31.4, "PBE0-D3(BJ)": 55.7, "r²SCAN-D4": 68.1, "ωB97M(2)": 38.2, "CCSD(T)": 44.4}, {"member": "InEt", "note": "It's within the check. The dimer is bridged by 1 Et.", "ωB97M-V": 36.0, "PBE0-D3(BJ)": 43.9, "r²SCAN-D4": 56.2, "ωB97M(2)": 38.3, "CCSD(T)": 37.4}], "agreement": {"margin": 4.0, "all methods": {"on_each_member's_sign": {"agree": 5, "disagree": 0}, "on_each_pair's_order": {"agree": 9, "disagree": 1}}, "PBE0-D3(BJ) against ωB97M-V": {"on_each_member's_sign": {"agree": 5, "disagree": 0}, "on_each_pair's_order": {"agree": 9, "disagree": 1}, "mean_difference": 8.08, "mean_absolute_difference_as_percent_of_the_mean_size": 12.3, "mean_absolute_difference_in_changes_between_members_as_percent_of_their_mean_size": 19.6}, "r²SCAN-D4 against ωB97M-V": {"on_each_member's_sign": {"agree": 5, "disagree": 0}, "on_each_pair's_order": {"agree": 9, "disagree": 1}, "mean_difference": 18.8, "mean_absolute_difference_as_percent_of_the_mean_size": 21.4, "mean_absolute_difference_in_changes_between_members_as_percent_of_their_mean_size": 19.5}, "ωB97M(2) against ωB97M-V": {"on_each_member's_sign": {"agree": 5, "disagree": 0}, "on_each_pair's_order": {"agree": 9, "disagree": 0, "too_close_to_tell": 1}, "mean_difference": 9.1, "mean_absolute_difference_as_percent_of_the_mean_size": 10.4, "mean_absolute_difference_in_changes_between_members_as_percent_of_their_mean_size": 15.8}, "CCSD(T) against ωB97M-V": {"on_each_member's_sign": {"agree": 5, "disagree": 0}, "on_each_pair's_order": {"agree": 9, "disagree": 1}, "mean_difference": 11.7, "mean_absolute_difference_as_percent_of_the_mean_size": 14.0, "mean_absolute_difference_in_changes_between_members_as_percent_of_their_mean_size": 23.9}}}]}